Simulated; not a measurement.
{"formula": "Fe2CoPt3", "space_group": "Cmmm", "property": "electric field gradients and quadrupole couplings", "method": {"name": "r²SCAN", "program": "dft", "known_error": "These runs use the DFT code's usual PAW data, as the ground state did."}, "notes": ["The gradients are for atoms at rest. Vzz is the tensor's principal value of largest size. A coupling is the size of eQVzz/h, for the isotope's tabulated quadrupole moment Q (Stone, IAEA, INDC(NDS)-0833, 2021). A site's number counts its element's sites in the structure's order.", "Spin–orbit coupling is left out, which can move the gradients at and beside Pt. In our tests it moved some heavy elements' by next to nothing, and Bi's in Bi₂Se₃ by over half.", "The gradients are those of the magnetic state, whose order, uneven filling of the orbitals or slight distortion can give a site a gradient or an asymmetry that the structure's symmetry forbids. Where it makes a site's atoms differ, the largest is given. An NQR line leaves out the hyperfine field of that order, which would split it.", "The remaining notes are on the crystal's structure and ground state.", "r²SCAN puts the magnetic metals Cr, Fe and Co too low in energy beside many of their compounds, so one that has been made can seem unstable, most of all where that element is among its competing phases.", "r²SCAN can give a metal moments that are too large, or that the real one lacks, and can choose the wrong order."], "caution": "Some of these results are doubtful; see the notes after them.", "values": {"sites": {"Fe1": {"Vzz_1e21_V_per_m2": 2.83, "asymmetry": 0.07}, "Fe2": {"Vzz_1e21_V_per_m2": -0.43, "asymmetry": 0.94}, "Fe3": {"Vzz_1e21_V_per_m2": 2.33, "asymmetry": 0.29}, "Co": {"Vzz_1e21_V_per_m2": -3.73, "asymmetry": 0.9, "isotope": "59Co", "quadrupole_coupling_size_MHz": 37.9, "highest_NQR_line_MHz": 7.42}, "Pt1": {"Vzz_1e21_V_per_m2": 8.41, "asymmetry": 0.06, "Vzz_axis": "along c"}, "Pt2": {"Vzz_1e21_V_per_m2": 8.15, "asymmetry": 0.03, "Vzz_axis": "at 50° to its shortest bond (to Co)"}}}, "structure": {"cell": {"a": 3.827, "b": 11.554, "c": 7.458}, "sites": [["Fe", "2a", 0, 0, 0], ["Fe", "2d", 0, 0, 0.5], ["Fe", "4i", 0, 0.3337, 0], ["Co", "4j", 0, 0.331, 0.5], ["Pt", "4l", 0, 0.5, 0.2517], ["Pt", "8n", 0, 0.1668, 0.252]], "relaxed_in": "r²SCAN", "starting_structure": "a calculated one from the Alexandria database"}, "ground_state": {"method": "r²SCAN", "program": "dft", "energy_above_hull_meV_per_atom": 24, "magnetic_order": "ferromagnetic"}, "notes_on_the_results": {"notes": ["At Pt1, a coarser mesh of k-points changes the gradient by 6%.", "At Pt2, a coarser mesh of k-points changes the gradient by 6%.", "By Löwdin's projections in the DFT code, Pt1's d orbitals hold 9.05 electrons, and dxy + dx²−y² − (dxz + dyz)/2 − dz² is −0.06, with z along the axis of Vzz; Pt2's d orbitals hold 9.05 electrons, and dxy + dx²−y² − (dxz + dyz)/2 − dz² is −0.05, with z along the axis of Vzz. These counts move charge from anions to cations, so they compare only between sites with like neighbours, and to about 0.03 electron. A positive imbalance makes Vzz more positive, but uneven p orbitals, which aren't counted, often outweigh it.", "The gradient at Pt1 and Pt2 is what is left of large parts that cancel.", "At Fe1, Fe2, Fe3 and Co, a coarser mesh of k-points may change the gradient by up to a quarter, or by 0.04 × 10²¹ V/m² where it is small.", "We haven't compared a gradient at Pt1 and Pt2 with measurement, so the known error doesn't cover it.", "Where the asymmetry is near 1, Vzz's sign and axis say little."]}, "run_times": {"this_property": ["r²SCAN single point with electric field gradients (12 atoms, 1,152 k-points, spin-polarised): 2.2 min on 16 vCPUs (Intel Xeon).", "r²SCAN single point with electric field gradients on a coarser k-mesh as a check (12 atoms, 540 k-points, spin-polarised): 4.6 min on 4 vCPUs (Intel Xeon).", "r²SCAN single point (12 atoms, 600 k-points, spin-polarised): 80 s on 16 vCPUs (AMD EPYC).", "Together these used 75 vCPU-minutes."]}}